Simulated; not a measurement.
{"formula": "ZnGaAl2", "space_group": "P4/mmm", "property": "electric field gradients and quadrupole couplings", "method": {"name": "r²SCAN", "program": "dft", "known_error": "In our tests on 74 crystals, 83 quadrupole couplings of various elements lay typically 10% from the measured ones, and within 25% four times in five, though small ones can be far off."}, "notes": ["The gradients are for atoms at rest. Vzz is the tensor's principal value of largest size. A coupling is the size of eQVzz/h, for the isotope's tabulated quadrupole moment Q (Stone, IAEA, INDC(NDS)-0833, 2021)."], "caution": "Some of these results are doubtful; see the notes after them.", "structure": {"cell": {"a": 4.017, "c": 3.924}, "sites": [["Zn", "1a", 0, 0, 0], ["Ga", "1c", 0.5, 0.5, 0], ["Al", "2e", 0, 0.5, 0.5]], "relaxed_in": "r²SCAN", "starting_structure": "a calculated one from the Alexandria database"}, "values": {"sites": {"Zn": {"Vzz_1e21_V_per_m2": -1.21, "asymmetry": 0.0, "isotope": "67Zn", "quadrupole_coupling_size_MHz": 3.57, "highest_NQR_line_MHz": 1.07}, "Ga": {"Vzz_1e21_V_per_m2": -2.38, "asymmetry": 0.0, "isotope": "69Ga", "quadrupole_coupling_size_MHz": 9.84, "highest_NQR_line_MHz": 4.92}, "Al": {"Vzz_1e21_V_per_m2": 0.46, "asymmetry": 0.26, "Vzz_axis": "along c", "isotope": "27Al", "quadrupole_coupling_size_MHz": 1.64, "highest_NQR_line_MHz": 0.487}}}, "ground_state": {"method": "r²SCAN", "program": "dft", "energy_above_hull_meV_per_atom": 76, "magnetic_order": "none"}, "notes_on_the_results": {"notes": ["By Löwdin's projections, Al's p orbital along the axis of Vzz holds 0.75 electrons, and the two across it 0.72 each on average. These counts move charge from anions to cations, so they compare only between sites with like neighbours, and to about 0.03 electron. In our tests an imbalance of under 0.2 electron followed the gradient poorly.", "At Zn and Ga, a coarser mesh of k-points may change the gradient by up to a quarter, or by 0.04 × 10²¹ V/m² where it is small."]}, "run_times": {"this_property": ["r²SCAN single point with electric field gradients (4 atoms, 15,876 k-points): 15 s on 16 vCPUs (Intel Xeon).", "r²SCAN single point with electric field gradients (4 atoms, 6,000 k-points): 22 s on 4 vCPUs (Intel Xeon).", "r²SCAN single point (4 atoms, 3,380 k-points): 22 s on 4 vCPUs (Intel Xeon).", "Together these used 6.9 vCPU-minutes."]}}